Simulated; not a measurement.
{"formula": "LaPd2SnP", "space_group": "P4/nmm", "property": "Bader charges", "method": {"name": "r²SCAN, with Bader's analysis of the density", "program": "our DFT code", "known_error": "In our tests on over 100 crystals, our DFT code's and VASP's mean charges of an element differed by 0.01 e in the median, and by about 0.3 e at most, in perchlorates, where our DFT code's match a calculation with all the electrons."}, "notes": ["Sites are numbered by element in the order of the structure's list, and are given only where an element's atoms differ by 0.05 e or more.", "A Bader charge is not an oxidation state: in a salt it's usually smaller, and in an alloy it also counts how the atoms share the space.", "Our own script averages the atoms' charges, and gives any maximum of the density on a bond between two like atoms of a non-metal or metalloid to those atoms.", "Electrons between the atoms, as in an electride, count as an atom's unless the density has a maximum there.", "The values leave out spin–orbit coupling."], "structure": {"origin_choice": 2, "cell": {"a": 4.287, "c": 10.894}, "sites": [["La", "2c", 0.25, 0.25, 0.2194], ["Pd", "2a", 0.75, 0.25, 0], ["Pd", "2c", 0.25, 0.25, 0.6575], ["Sn", "2b", 0.75, 0.25, 0.5], ["P", "2c", 0.25, 0.25, 0.8752]], "relaxed_in": "r²SCAN", "starting_structure": "a calculated one from the Open Quantum Materials Database"}, "values": {"mean_charges_e": {"La": 1.63, "Pd": -0.57, "Sn": 0.16, "P": -0.65}, "charges_of_unlike_sites_e": {"Pd1": -0.29, "Pd2": -0.85}, "mean_basin_volumes_Å3": {"La": 21.4, "Pd": 19.4, "Sn": 21.8, "P": 18.1}}, "ground_state": {"method": "r²SCAN", "program": "our DFT code", "energy_above_hull_meV_per_atom": 60, "magnetic_order": "none"}, "run_times": {"this_property": ["Our DFT code, r²SCAN single point with Bader charges (10 atoms, 432 k-points): 29 s on 4 vCPUs (AMD EPYC)."]}}